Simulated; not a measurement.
{"formula": "Ni4ZnAl", "space_group": "C2/m", "property": "relaxed structure and formation energy", "method": {"name": "r²SCAN", "program": "dft", "known_error": "On alloys and other crystals with few anions or none in our tests, it missed measured formation enthalpies by 0.05 eV per atom and volumes by 1.5% on average. Its competing phases and elements may have used any of our builds. Put on one zero, their energies agreed within 0.13 meV per atom in nine of ten, but about one magnetic run in fifty ended in another state."}, "notes": ["A learned potential took the relaxation's first steps, and DFT finished it. No distortion of lower symmetry was looked for, except any that an order of spins or orbitals brings, so the crystal may be unstable against one.", "The hull is built from a list of measured and predicted phases of these elements, in the same method. Most of those were relaxed by a learned potential and then loosely by DFT, which in a few left the potential's cell as it was.", "In our tests the cohesive energies of 22 transition metals missed by 0.4 eV per atom on average, and a compound carries its elements' errors in proportion.", "The states at the Fermi level are averaged over about 0.1 eV.", "A label such as Ni1 counts that element's sites, in the structure's order.", "The formation energy is relative to ferromagnetic fcc Ni, hcp Zn and fcc Al.", "Our list of phases has no other structure of this formula, so none was compared."], "structure": {"cell": {"a": 8.399, "b": 2.598, "c": 6.75, "beta": 113.7}, "sites": [["Ni", "4i", 0.3327, 0, 0.1689], ["Ni", "4i", 0.3348, 0, 0.665], ["Zn", "2a", 0, 0, 0], ["Al", "2c", 0, 0, 0.5]], "relaxed_in": "r²SCAN", "before_relaxation": {"source": "a calculated one from the Alexandria database", "space_group": "C2/m", "cell": {"a": 8.492, "b": 2.626, "c": 6.866, "beta": 113.89}, "sites": [["Ni", "4i", 0.3328, 0, 0.17], ["Ni", "4i", 0.3349, 0, 0.664], ["Zn", "2a", 0, 0, 0], ["Al", "2c", 0, 0, 0.5]]}}, "values": {"formation_energy_eV_per_atom": -0.262, "energy_above_hull_meV_per_atom": 105, "cohesive_energy_eV_per_atom": 4.21, "band_gap_eV": 0.0, "states_at_fermi_level_per_eV_per_atom": 0.64, "unenhanced_sommerfeld_coefficient_mJ_per_K2_per_mol_of_atoms": 1.52, "density_g_per_cm3": 8.06, "volume_Å3_per_atom": 11.24, "magnetic_order": "none", "dimensions_of_bonding": 3, "is_polar": false, "nearest_neighbours_Å": {"Ni–Al": 2.47, "Ni–Zn": 2.49}, "neighbours": {"Ni1": "2 Al at 2.48 Å, 7 Ni at 2.49 to 2.60 Å and 3 Zn (2 at 2.50 and 1 at 2.56 Å) [cuboctahedron]", "Ni2": "3 Al (2 at 2.47 and 1 at 2.57 Å), 7 Ni at 2.48 to 2.60 Å and 2 Zn at 2.49 Å [cuboctahedron]", "Zn": "10 Ni (4 at 2.49, 4 at 2.50 and 2 at 2.56 Å) and 2 Zn at 2.60 Å [cuboctahedron]", "Al": "10 Ni (4 at 2.47, 4 at 2.48 and 2 at 2.57 Å) and 2 Al at 2.60 Å [cuboctahedron]"}, "shortest_distances_of_other_pairs_Å": {"Zn–Al": 3.38}, "lowest_mixture_of_other_formulas": [{"formula": "Ni3Al", "space_group": "Pm-3m", "share_of_atoms": 0.667, "formation_energy_eV_per_atom": -0.424, "structure_is_from": "the Materials Project"}, {"formula": "NiZn", "space_group": "P4/mmm", "share_of_atoms": 0.333, "formation_energy_eV_per_atom": -0.254, "structure_is_from": "the Materials Project"}], "energy_above_that_mixture_meV_per_atom": 105}, "notes_on_the_results": {"notes": ["No lower state came from starting with parallel or opposed spins."]}, "run_times": {"relaxation_and_ground_state": ["The learned potential PET-OMat, first guess at the structure, which DFT may not use (6 atoms): 6 s on 4 vCPUs (AMD EPYC).", "r²SCAN single point, 11 runs (6 atoms): from 11 s (525 k-points, light settings) to 37 s (525 k-points, spin-polarised, light settings) on 4 vCPUs, summing to 4.1 min.", "r²SCAN single point, 2 runs (12 atoms, spin-polarised, light settings): 5 s (270 k-points) and 12 s (288 k-points) on 16 vCPUs.", "r²SCAN relaxation (6 atoms, 576 k-points, 6 steps): 5 s on 16 vCPUs (AMD EPYC).", "r²SCAN single point with band energies (6 atoms, 735 k-points, bands at 860 k-points): 11 s on 16 vCPUs (Intel Xeon).", "Together these used 26 vCPU-minutes."]}}